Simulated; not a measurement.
{"property": "migration barrier of a dopant or an impurity", "host": "TaN", "host_structure": "WC-type", "guest": "O", "defect": "O on a site of N, paired with a vacancy of N", "definition": "The highest point of the lowest path that was found on which the guest can travel without end in at least one direction, counted from the defect's lowest form (a form is a relaxed local minimum). As for diffusion in equilibrium, the path needn't pass through that form, though a guest that starts there has to get out of it first. Only paths on which the vacancy stays within 4.2 Å of the guest's site count, so the path has any way that the vacancy needs round the guest as well as their exchange. At most one host atom may be on a site of another element, and it has to stay near the guest. It leaves out the energy to form the vacancy.", "method": "Plane-wave PAW DFT in our DFT code, on the host's r²SCAN lattice, with the supercell fixed and all atoms free. Forms were relaxed from many starts and joined by climbing-image elastic bands, in r²SCAN at 420 eV, in 96 sites with 2×2×2 k-points. In all it took 19 relaxations and 32 bands in r²SCAN. r²SCAN's barrier is from single points on the deciding structures, at 520 eV with 5×5×4 k-points. It has no spin polarisation. There is no zero-point, thermal, spin–orbit or added dispersion term.", "known_errors": "r²SCAN missed 10 measured activation energies of solutes in Cu and Al by 0.23 eV on average (at worst 0.56 too low). No other host was checked. The search can miss a lower form or path. A second one, with other random starts and twice the effort, moved 3 of 97 barriers by over 0.1 eV. VASP, on the same structures, came within 0.02 eV of 18 r²SCAN barriers of closed-shell defects in hosts with a gap, on average, and 0.11 at worst.", "migration_barrier_eV": {"r2SCAN": 3.95}, "r2SCAN_barrier_is_for_travel": "within the (0 0 1) plane", "highest_hop_in_which_the_guest_moves": {"top_over_the_lowest_form_eV": {"r2SCAN": 3.17}, "top_over_its_own_lower_end_in_r2SCAN_as_relaxed_eV": 3.23}, "directions": {"about": "These are r²SCAN's as relaxed, and those by extent count from form A. Directions and planes are in the conventional cell, and stand for their equivalents, which together may span more dimensions than one path does. All but the lowest had a lighter search, and so are upper bounds.", "r2SCAN_barriers_by_extent_of_travel_eV": {"within the (0 0 1) plane": 4.11, "in all three dimensions": 6.3}}, "path": {"about": "Structures and energies here are r²SCAN's as relaxed, before the final single points, and energies count from form A. A letter stands for all of a form's copies by symmetry, and a hop may be taken either way. Up to five of the lowest forms are listed, with those on the path. Other atoms than those named may lie well off their sites.", "forms": {"A": {"r2SCAN_energy_eV": 0.0, "is": "O on a site of N, with a site of N empty 2.9 Å from its own. Nearest to the guest are 6 Ta at 2.24 to 2.27 Å."}, "B": {"r2SCAN_energy_eV": 0.06, "is": "O on a site of N, with a site of N empty 4.1 Å from its own. Nearest to the guest are 6 Ta at 2.24 to 2.28 Å."}, "C": {"r2SCAN_energy_eV": 0.08, "is": "O on a site of N, with a site of N empty 2.9 Å from its own. Nearest to the guest are 6 Ta at 2.24 to 2.25 Å."}, "D": {"r2SCAN_energy_eV": 4.25, "is": "O between the sites, which leaves two sites empty, 2.9 Å apart. Nearest to the guest are 3 Ta at 1.85 to 1.95 Å."}}, "hops": [{"hop": 1, "between": ["C", "C"], "largest_moves": "N by 2.9 Å", "r2SCAN_energies_along_it_eV": [0.08, 1.34, 3.44, 4.11, 3.71, 2.23, 0.65, 0.08], "is_the_highest": true}, {"hop": 2, "between": ["C", "C"], "largest_moves": "N by 2.9 Å", "r2SCAN_energies_along_it_eV": [0.08, 1.1, 2.73, 3.61, 3.58, 3.33, 1.94, 0.76, 0.08]}, {"hop": 3, "between": ["C", "C"], "largest_moves": "O by 3.0 Å", "r2SCAN_energies_along_it_eV": [0.08, 0.99, 2.83, 3.31, 3.0, 2.11, 0.68, 0.08]}], "a_sequence_of_hops_that_repeats": [1, 2, 3], "at_the_highest_saddle": "Nearest to the guest are 6 Ta at 2.24 to 2.31 Å.", "r2SCAN_top_of_the_lowest_path_found_that_passes_through_A_as_relaxed_eV": 4.27}, "r2SCAN_as_relaxed_by_sites_in_the_supercell_eV": {"96": 4.12}, "structures": {"about": "The cells are the host's r²SCAN ones. The atoms are those within 4.5 Å of the guest, in Å from it, as r²SCAN relaxed them. The saddle needn't lie beside the lowest form.", "space_group": "P-6m2 (187)", "conventional_cell_ang": [[2.936, 0.0, 0.0], [-1.468, 2.543, 0.0], [0.0, 0.0, 2.885]], "supercell_ang": [[0.0, -10.171, 0.0], [-8.808, 5.085, 0.0], [0.0, 0.0, -11.538]], "lowest_form": ["O 0.00 0.00 0.00", "Ta 0.00 -1.71 1.44", "Ta -1.48 0.86 1.44", "Ta 1.48 0.86 1.44", "Ta 1.49 0.86 -1.48", "Ta 0.00 -1.72 -1.48", "Ta -1.49 0.86 -1.48", "N 0.00 0.00 2.86", "N -1.46 -2.54 -0.02", "N -2.93 0.00 -0.02", "N 1.47 2.54 -0.02", "N 1.46 -2.54 -0.02", "N -1.47 2.54 -0.02", "N 2.93 0.00 -0.02", "Ta -2.93 -1.69 1.42", "Ta 0.00 3.39 1.42", "Ta 2.94 -1.69 1.42", "Ta -2.92 -1.69 -1.47", "Ta 0.00 3.38 -1.47", "Ta 2.93 -1.69 -1.47", "N -2.94 0.01 2.86", "N -1.46 -2.55 2.86", "N -1.47 2.54 2.86", "N 1.47 -2.55 2.86", "N 1.47 2.54 2.86", "N 2.94 0.01 2.86", "N -2.93 0.01 -2.91", "N -1.46 -2.54 -2.91", "N 1.47 2.54 -2.91", "N -1.47 2.54 -2.91", "N 2.94 0.01 -2.91", "N 1.47 -2.55 -2.91"], "highest_saddle": ["O 0.00 0.00 0.00", "Ta 0.03 -1.70 -1.46", "Ta -1.46 0.88 -1.46", "Ta 0.03 -1.70 1.46", "Ta -1.46 0.88 1.46", "Ta 1.51 0.87 -1.51", "Ta 1.51 0.87 1.51", "N -1.42 -2.52 0.00", "N -2.89 0.03 0.00", "N 0.00 0.00 -2.91", "N 0.00 0.00 2.91", "N 1.48 -2.55 0.00", "N -1.47 2.55 0.00", "N 2.66 1.54 0.00", "Ta -2.88 -1.66 -1.45", "Ta -2.88 -1.66 1.45", "Ta -0.01 3.40 -1.44", "Ta 2.94 -1.71 -1.44", "Ta 2.94 -1.71 1.44", "Ta -0.01 3.40 1.44", "N -1.45 -2.53 -2.88", "N -2.92 0.01 -2.88", "N -1.45 -2.53 2.88", "N -2.92 0.01 2.88", "N -1.47 2.55 -2.89", "N 1.47 -2.55 -2.89", "N 1.47 -2.55 2.89", "N -1.47 2.55 2.89", "N 2.95 0.02 -2.90", "N 1.49 2.54 -2.90", "N 2.95 0.02 2.90", "N 1.49 2.54 2.90"]}, "warnings_in_any_run_including_those_set_aside": {"cutoff_below_recommended": "The cutoff of 420 eV is below the recommended 500 eV.", "changed_orbitals": "An atom's p, d or f electrons moved to other orbitals or atoms between two SCF runs.", "neb_end_point": "The last end point has a residual force of 0.104 eV/Å, so the barrier from this end point is underestimated."}, "run_times": ["a stretch of the search, which is many r²SCAN relaxations and elastic bands, in our DFT code, 4 runs (95 atoms): 1,233 to 6,697 s each on 16 vCPUs (AMD EPYC, Intel Xeon).", "r²SCAN single point, at the higher cutoff and on the finer mesh, in our DFT code, 7 runs (95 atoms): 284 to 366 s each on 16 vCPUs (AMD EPYC)."]}